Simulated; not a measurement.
{"series": "F atoms in place of O in amorphous In–Ga–Zn oxide (In:Ga:Zn = 4:2:3)", "what_changes": "the site, named by the metals about the O that was taken out", "about": "These values are gathered from the members' own records, and the series may have further members that aren't given here. A pair of members is compared in the methods that have both. The methods disagree on it if two put it in opposite orders, each by more than any stated margin, and it's otherwise too close to tell if one is within that margin. Signs are counted likewise. A percentage is null where the mean size is within the margin. Agreement between methods doesn't show that they're right.", "quantities": [{"quantity": "the level (+1/−1) from the conduction edge, in eV", "methods_and_checks": ["Plane-wave PAW DFT in our DFT code, in periodic amorphous cells of about 72 metal atoms that a learned potential quenched and r²SCAN relaxed. r²SCAN found the structures, and the hybrids are single points there. DD-PBE0 has 1/ε∞ of exact exchange, and HISS is a double range-separated hybrid. Each site is an O that was chosen at random, apart from its cell's others. \"HSE06, relaxed\" is no single point, but has each structure converged again in HSE06. At each charge DFT relaxed starting structures about the site. Where a first round of those gave a form of the wanted sort, with an even number of electrons, a learned potential proposed more. The lowest form of that sort was taken, which needn't be the lowest in the cell. Where hops were searched, it then settled, step by step, into any lower minimum that it reaches with its charge kept, either over less than 0.2 eV or, if that minimum is no hop away, by a way no higher than its lowest hop. The film wasn't annealed about it. At +1 it's the ion F⁻ at the chosen O's site, or within 2.5 Å of it. At −1, r²SCAN searched for a form that traps two further electrons on metals, of which one lies within 4.2 Å of that site or of the ion. Where there is none, or the level (+1/−1) lies over the conduction edge, it's a shallow donor as far as this search shows, and any such trap is at most metastable. Its starts had the ion at or beside its site, so that form and level are for an ion that has had no time to diffuse away. Parting into a neutral vacancy and a distant ion is often lower, and is estimated apart, where both were calculated. That adds the vacancy's formation energy to that of the added ion that is its cell's lowest in r²SCAN, with no interaction or barrier. Charge 0 wasn't searched, since all three traps of one electron that we tested gave it to the band in a larger cell. A formation energy has the Fermi level at the same method's conduction edge, counts F from ½F₂ and O from ½O₂ at rest, and has Kumagai and Oba's correction for a charge's images. A level (q/q′) is the Fermi level at which those charges' lowest forms tie. Unless they say otherwise, levels are counted from the same method's conduction edge in the perfect cell, with its atoms at rest, so a positive one is in the band. The valence edge is that cell's highest filled level, and a level under it means that the holes would rather be in the band. Two charges' forms may lie at different places, and what is calculated from both then includes the energy of that move. A site that has no such form, as one that traps nothing, has no value. At 30 sites of ten such defects in three compositions, r²SCAN's search was repeated with up to twice the starts and other random shakes. Of their 55 forms, 51 kept their energy within 0.05 eV. The other four differed by 0.3 to 0.5 eV (20 to 35% of r²SCAN's mean gap), two each way, so a search can miss a lower form. The two that fell were among the five traps beside F or Cl, so the level (+1/−1) may well be too high, there by 0.15 eV. In cells four times as large, relaxed again in r²SCAN at the lower cutoff and with no new search, 55 formation energies moved by 0.13 eV, and 39 levels by 0.12 (root mean squares; both about 9% of that gap). Those of charged added O, of two holes and of two trapped electrons moved by up to 0.5. At the same structures, 16 r²SCAN levels differed in VASP by 0.04 eV, and 47 formation energies by 0.08 (root mean squares; 3 and 6% of that gap). From each method's conduction edge, 27 two-electron levels of added O, and of N, F or Cl in an O's place, lay on average 0.60 eV higher in r²SCAN than in the RPA with G₀W₀'s edge, and 0.42 higher in HSE06 (20 and 14% of G₀W₀'s gap). DD-PBE0's and HISS's differed from the RPA's by 2 and 4% of it (root mean squares). No energy or level of this defect in an amorphous film was compared with a measurement, so those and their trends with composition are unchecked. In crystals, the enthalpies of making ZnF₂ and GaF₃ from their metals' oxides and F₂, with O₂ given off, were compared with measured ones, at 298 K and with r²SCAN's harmonic modes. HSE06's were 2.5% off (0.05 eV for each F; a root mean square), within our bar of 0.2 eV, r²SCAN's and DD-PBE0's 3%, and HISS's 6%. In crystalline In₂O₃ and ZnO, r²SCAN's search found no form that traps further electrons. That agrees with measured films of In₂O₃ and (Mg,Zn)O, in which F is a shallow donor, though most of their F gives no carrier. HSE06's gap of amorphous InGaZnO₄ is 21% under measured ones, and DD-PBE0's and HISS's are 8 to 9% over."], "members": [{"member": "cell 1, site 120 (InGaZn)", "r²SCAN": 0.8}, {"member": "cell 1, site 121 (In2Ga2)", "note": "One of its forms is shallow in r²SCAN."}, {"member": "cell 2, site 107 (InGaZn2)", "note": "One of its forms is shallow in r²SCAN."}, {"member": "cell 2, site 113 (In3)", "note": "One of its forms is shallow in r²SCAN."}, {"member": "cell 3, site 123 (InZn3)", "note": "Its defect led to a lower form of the cell. One of its forms is shallow in r²SCAN.", "r²SCAN": 0.8}, {"member": "cell 3, site 76 (In4)", "note": "Its defect led to a lower form of the cell. One of its forms is shallow in r²SCAN."}, {"member": "cell 4, site 127 (In3Zn)", "note": "One of its forms is shallow in r²SCAN."}, {"member": "cell 4, site 80 (In3Zn)", "note": "One of its forms is shallow in r²SCAN."}, {"member": "cell 5, site 72 (In3)", "note": "One of its forms is shallow in r²SCAN."}, {"member": "cell 5, site 96 (In2Ga)", "note": "One of its forms is shallow in r²SCAN."}, {"member": "cell 6, site 152 (InGaZn2)", "note": "One of its forms is shallow in r²SCAN."}, {"member": "cell 6, site 86 (InGaZn)", "note": "One of its forms is shallow in r²SCAN."}]}, {"quantity": "the formation energy at charge +1, in eV"}, {"quantity": "the formation energy at charge −1, in eV"}, {"quantity": "the Fermi level at which the ion at charge +1 would take two electrons and part into a neutral vacancy and a distant ion, from the conduction edge, in eV", "methods_and_checks": ["Plane-wave PAW DFT in our DFT code, in periodic amorphous cells of about 72 metal atoms that a learned potential quenched and r²SCAN relaxed. r²SCAN found the structures, and the hybrids are single points there. DD-PBE0 has 1/ε∞ of exact exchange, and HISS is a double range-separated hybrid. Each site is an O that was chosen at random, apart from its cell's others. \"HSE06, relaxed\" is no single point, but has each structure converged again in HSE06. At each charge DFT relaxed starting structures about the site. Where a first round of those gave a form of the wanted sort, with an even number of electrons, a learned potential proposed more. The lowest form of that sort was taken, which needn't be the lowest in the cell. Where hops were searched, it then settled, step by step, into any lower minimum that it reaches with its charge kept, either over less than 0.2 eV or, if that minimum is no hop away, by a way no higher than its lowest hop. The film wasn't annealed about it. At +1 it's the ion F⁻ at the chosen O's site, or within 2.5 Å of it. At −1, r²SCAN searched for a form that traps two further electrons on metals, of which one lies within 4.2 Å of that site or of the ion. Where there is none, or the level (+1/−1) lies over the conduction edge, it's a shallow donor as far as this search shows, and any such trap is at most metastable. Its starts had the ion at or beside its site, so that form and level are for an ion that has had no time to diffuse away. Parting into a neutral vacancy and a distant ion is often lower, and is estimated apart, where both were calculated. That adds the vacancy's formation energy to that of the added ion that is its cell's lowest in r²SCAN, with no interaction or barrier. Charge 0 wasn't searched, since all three traps of one electron that we tested gave it to the band in a larger cell. A formation energy has the Fermi level at the same method's conduction edge, counts F from ½F₂ and O from ½O₂ at rest, and has Kumagai and Oba's correction for a charge's images. A level (q/q′) is the Fermi level at which those charges' lowest forms tie. Unless they say otherwise, levels are counted from the same method's conduction edge in the perfect cell, with its atoms at rest, so a positive one is in the band. The valence edge is that cell's highest filled level, and a level under it means that the holes would rather be in the band. Two charges' forms may lie at different places, and what is calculated from both then includes the energy of that move. A site that has no such form, as one that traps nothing, has no value. At 30 sites of ten such defects in three compositions, r²SCAN's search was repeated with up to twice the starts and other random shakes. Of their 55 forms, 51 kept their energy within 0.05 eV. The other four differed by 0.3 to 0.5 eV (20 to 35% of r²SCAN's mean gap), two each way, so a search can miss a lower form. The two that fell were among the five traps beside F or Cl, so the level (+1/−1) may well be too high, there by 0.15 eV. In cells four times as large, relaxed again in r²SCAN at the lower cutoff and with no new search, 55 formation energies moved by 0.13 eV, and 39 levels by 0.12 (root mean squares; both about 9% of that gap). Those of charged added O, of two holes and of two trapped electrons moved by up to 0.5. At the same structures, 16 r²SCAN levels differed in VASP by 0.04 eV, and 47 formation energies by 0.08 (root mean squares; 3 and 6% of that gap). From each method's conduction edge, 27 two-electron levels of added O, and of N, F or Cl in an O's place, lay on average 0.60 eV higher in r²SCAN than in the RPA with G₀W₀'s edge, and 0.42 higher in HSE06 (20 and 14% of G₀W₀'s gap). DD-PBE0's and HISS's differed from the RPA's by 2 and 4% of it (root mean squares). No energy or level of this defect in an amorphous film was compared with a measurement, so those and their trends with composition are unchecked. In crystals, the enthalpies of making ZnF₂ and GaF₃ from their metals' oxides and F₂, with O₂ given off, were compared with measured ones, at 298 K and with r²SCAN's harmonic modes. HSE06's were 2.5% off (0.05 eV for each F; a root mean square), within our bar of 0.2 eV, r²SCAN's and DD-PBE0's 3%, and HISS's 6%. In crystalline In₂O₃ and ZnO, r²SCAN's search found no form that traps further electrons. That agrees with measured films of In₂O₃ and (Mg,Zn)O, in which F is a shallow donor, though most of their F gives no carrier. HSE06's gap of amorphous InGaZnO₄ is 21% under measured ones, and DD-PBE0's and HISS's are 8 to 9% over."], "members": [{"member": "cell 1, site 120 (InGaZn)", "r²SCAN": 0.71}, {"member": "cell 1, site 121 (In2Ga2)", "note": "The bare vacancy is shallow in r²SCAN.", "r²SCAN": 1.05}, {"member": "cell 2, site 107 (InGaZn2)", "r²SCAN": 0.77}, {"member": "cell 2, site 113 (In3)", "r²SCAN": 0.7}, {"member": "cell 4, site 127 (In3Zn)", "note": "The bare vacancy is shallow in r²SCAN.", "r²SCAN": 0.79}, {"member": "cell 4, site 80 (In3Zn)", "r²SCAN": 0.71}, {"member": "cell 5, site 72 (In3)"}, {"member": "cell 5, site 96 (In2Ga)", "r²SCAN": 1.08}, {"member": "cell 6, site 152 (InGaZn2)", "r²SCAN": 0.68}, {"member": "cell 6, site 86 (InGaZn)", "r²SCAN": 0.92}]}, {"quantity": "the energy of filling the same site's vacancy from ½F₂, from charge 0 to +1, with electrons at the conduction edge, in eV", "methods_and_checks": ["Plane-wave PAW DFT in our DFT code, in periodic amorphous cells of about 72 metal atoms that a learned potential quenched and r²SCAN relaxed. r²SCAN found the structures, and the hybrids are single points there. DD-PBE0 has 1/ε∞ of exact exchange, and HISS is a double range-separated hybrid. Each site is an O that was chosen at random, apart from its cell's others. \"HSE06, relaxed\" is no single point, but has each structure converged again in HSE06. At each charge DFT relaxed starting structures about the site. Where a first round of those gave a form of the wanted sort, with an even number of electrons, a learned potential proposed more. The lowest form of that sort was taken, which needn't be the lowest in the cell. Where hops were searched, it then settled, step by step, into any lower minimum that it reaches with its charge kept, either over less than 0.2 eV or, if that minimum is no hop away, by a way no higher than its lowest hop. The film wasn't annealed about it. At +1 it's the ion F⁻ at the chosen O's site, or within 2.5 Å of it. At −1, r²SCAN searched for a form that traps two further electrons on metals, of which one lies within 4.2 Å of that site or of the ion. Where there is none, or the level (+1/−1) lies over the conduction edge, it's a shallow donor as far as this search shows, and any such trap is at most metastable. Its starts had the ion at or beside its site, so that form and level are for an ion that has had no time to diffuse away. Parting into a neutral vacancy and a distant ion is often lower, and is estimated apart, where both were calculated. That adds the vacancy's formation energy to that of the added ion that is its cell's lowest in r²SCAN, with no interaction or barrier. Charge 0 wasn't searched, since all three traps of one electron that we tested gave it to the band in a larger cell. A formation energy has the Fermi level at the same method's conduction edge, counts F from ½F₂ and O from ½O₂ at rest, and has Kumagai and Oba's correction for a charge's images. A level (q/q′) is the Fermi level at which those charges' lowest forms tie. Unless they say otherwise, levels are counted from the same method's conduction edge in the perfect cell, with its atoms at rest, so a positive one is in the band. The valence edge is that cell's highest filled level, and a level under it means that the holes would rather be in the band. Two charges' forms may lie at different places, and what is calculated from both then includes the energy of that move. A site that has no such form, as one that traps nothing, has no value. At 30 sites of ten such defects in three compositions, r²SCAN's search was repeated with up to twice the starts and other random shakes. Of their 55 forms, 51 kept their energy within 0.05 eV. The other four differed by 0.3 to 0.5 eV (20 to 35% of r²SCAN's mean gap), two each way, so a search can miss a lower form. The two that fell were among the five traps beside F or Cl, so the level (+1/−1) may well be too high, there by 0.15 eV. In cells four times as large, relaxed again in r²SCAN at the lower cutoff and with no new search, 55 formation energies moved by 0.13 eV, and 39 levels by 0.12 (root mean squares; both about 9% of that gap). Those of charged added O, of two holes and of two trapped electrons moved by up to 0.5. At the same structures, 16 r²SCAN levels differed in VASP by 0.04 eV, and 47 formation energies by 0.08 (root mean squares; 3 and 6% of that gap). From each method's conduction edge, 27 two-electron levels of added O, and of N, F or Cl in an O's place, lay on average 0.60 eV higher in r²SCAN than in the RPA with G₀W₀'s edge, and 0.42 higher in HSE06 (20 and 14% of G₀W₀'s gap). DD-PBE0's and HISS's differed from the RPA's by 2 and 4% of it (root mean squares). No energy or level of this defect in an amorphous film was compared with a measurement, so those and their trends with composition are unchecked. In crystals, the enthalpies of making ZnF₂ and GaF₃ from their metals' oxides and F₂, with O₂ given off, were compared with measured ones, at 298 K and with r²SCAN's harmonic modes. HSE06's were 2.5% off (0.05 eV for each F; a root mean square), within our bar of 0.2 eV, r²SCAN's and DD-PBE0's 3%, and HISS's 6%. In crystalline In₂O₃ and ZnO, r²SCAN's search found no form that traps further electrons. That agrees with measured films of In₂O₃ and (Mg,Zn)O, in which F is a shallow donor, though most of their F gives no carrier. HSE06's gap of amorphous InGaZnO₄ is 21% under measured ones, and DD-PBE0's and HISS's are 8 to 9% over."], "members": [{"member": "cell 1, site 120 (InGaZn)", "r²SCAN": -4.43}, {"member": "cell 1, site 121 (In2Ga2)", "note": "The bare vacancy is shallow in r²SCAN.", "r²SCAN": -5.12}, {"member": "cell 2, site 107 (InGaZn2)", "r²SCAN": -4.77}, {"member": "cell 2, site 113 (In3)", "r²SCAN": -4.62}, {"member": "cell 4, site 127 (In3Zn)", "note": "The bare vacancy is shallow in r²SCAN.", "r²SCAN": -5.11}, {"member": "cell 4, site 80 (In3Zn)", "r²SCAN": -4.95}, {"member": "cell 5, site 72 (In3)", "r²SCAN": -4.68}, {"member": "cell 5, site 96 (In2Ga)", "r²SCAN": -5.14}, {"member": "cell 6, site 152 (InGaZn2)", "r²SCAN": -4.78}, {"member": "cell 6, site 86 (InGaZn)", "r²SCAN": -5.28}], "agreement": {"margin": 0.05, "all methods": {"on_each_member's_sign": {"agree": 10, "disagree": 0}, "on_each_pair's_order": {"agree": 36, "disagree": 2, "too_close_to_tell": 7}}}}, {"quantity": "the energy of filling the same site's vacancy from ½F₂, from charge +2 to +1, with electrons at the conduction edge, in eV", "methods_and_checks": ["Plane-wave PAW DFT in our DFT code, in periodic amorphous cells of about 72 metal atoms that a learned potential quenched and r²SCAN relaxed. r²SCAN found the structures, and the hybrids are single points there. DD-PBE0 has 1/ε∞ of exact exchange, and HISS is a double range-separated hybrid. Each site is an O that was chosen at random, apart from its cell's others. \"HSE06, relaxed\" is no single point, but has each structure converged again in HSE06. At each charge DFT relaxed starting structures about the site. Where a first round of those gave a form of the wanted sort, with an even number of electrons, a learned potential proposed more. The lowest form of that sort was taken, which needn't be the lowest in the cell. Where hops were searched, it then settled, step by step, into any lower minimum that it reaches with its charge kept, either over less than 0.2 eV or, if that minimum is no hop away, by a way no higher than its lowest hop. The film wasn't annealed about it. At +1 it's the ion F⁻ at the chosen O's site, or within 2.5 Å of it. At −1, r²SCAN searched for a form that traps two further electrons on metals, of which one lies within 4.2 Å of that site or of the ion. Where there is none, or the level (+1/−1) lies over the conduction edge, it's a shallow donor as far as this search shows, and any such trap is at most metastable. Its starts had the ion at or beside its site, so that form and level are for an ion that has had no time to diffuse away. Parting into a neutral vacancy and a distant ion is often lower, and is estimated apart, where both were calculated. That adds the vacancy's formation energy to that of the added ion that is its cell's lowest in r²SCAN, with no interaction or barrier. Charge 0 wasn't searched, since all three traps of one electron that we tested gave it to the band in a larger cell. A formation energy has the Fermi level at the same method's conduction edge, counts F from ½F₂ and O from ½O₂ at rest, and has Kumagai and Oba's correction for a charge's images. A level (q/q′) is the Fermi level at which those charges' lowest forms tie. Unless they say otherwise, levels are counted from the same method's conduction edge in the perfect cell, with its atoms at rest, so a positive one is in the band. The valence edge is that cell's highest filled level, and a level under it means that the holes would rather be in the band. Two charges' forms may lie at different places, and what is calculated from both then includes the energy of that move. A site that has no such form, as one that traps nothing, has no value. At 30 sites of ten such defects in three compositions, r²SCAN's search was repeated with up to twice the starts and other random shakes. Of their 55 forms, 51 kept their energy within 0.05 eV. The other four differed by 0.3 to 0.5 eV (20 to 35% of r²SCAN's mean gap), two each way, so a search can miss a lower form. The two that fell were among the five traps beside F or Cl, so the level (+1/−1) may well be too high, there by 0.15 eV. In cells four times as large, relaxed again in r²SCAN at the lower cutoff and with no new search, 55 formation energies moved by 0.13 eV, and 39 levels by 0.12 (root mean squares; both about 9% of that gap). Those of charged added O, of two holes and of two trapped electrons moved by up to 0.5. At the same structures, 16 r²SCAN levels differed in VASP by 0.04 eV, and 47 formation energies by 0.08 (root mean squares; 3 and 6% of that gap). From each method's conduction edge, 27 two-electron levels of added O, and of N, F or Cl in an O's place, lay on average 0.60 eV higher in r²SCAN than in the RPA with G₀W₀'s edge, and 0.42 higher in HSE06 (20 and 14% of G₀W₀'s gap). DD-PBE0's and HISS's differed from the RPA's by 2 and 4% of it (root mean squares). No energy or level of this defect in an amorphous film was compared with a measurement, so those and their trends with composition are unchecked. In crystals, the enthalpies of making ZnF₂ and GaF₃ from their metals' oxides and F₂, with O₂ given off, were compared with measured ones, at 298 K and with r²SCAN's harmonic modes. HSE06's were 2.5% off (0.05 eV for each F; a root mean square), within our bar of 0.2 eV, r²SCAN's and DD-PBE0's 3%, and HISS's 6%. In crystalline In₂O₃ and ZnO, r²SCAN's search found no form that traps further electrons. That agrees with measured films of In₂O₃ and (Mg,Zn)O, in which F is a shallow donor, though most of their F gives no carrier. HSE06's gap of amorphous InGaZnO₄ is 21% under measured ones, and DD-PBE0's and HISS's are 8 to 9% over."], "members": [{"member": "cell 1, site 120 (InGaZn)", "r²SCAN": -3.94}, {"member": "cell 1, site 121 (In2Ga2)", "r²SCAN": -3.97}, {"member": "cell 2, site 107 (InGaZn2)", "r²SCAN": -4.64}, {"member": "cell 2, site 113 (In3)", "r²SCAN": -4.56}, {"member": "cell 3, site 76 (In4)", "note": "Its defect led to a lower form of the cell.", "r²SCAN": -4.22}, {"member": "cell 4, site 127 (In3Zn)", "r²SCAN": -4.61}, {"member": "cell 4, site 80 (In3Zn)", "r²SCAN": -4.49}, {"member": "cell 5, site 72 (In3)", "r²SCAN": -4.12}, {"member": "cell 5, site 96 (In2Ga)", "r²SCAN": -4.53}, {"member": "cell 6, site 152 (InGaZn2)", "r²SCAN": -3.9}, {"member": "cell 6, site 86 (InGaZn)", "r²SCAN": -4.92}], "agreement": {"margin": 0.05, "all methods": {"on_each_member's_sign": {"agree": 11, "disagree": 0}, "on_each_pair's_order": {"agree": 41, "disagree": 4, "too_close_to_tell": 10}}}}, {"quantity": "the barrier of the lowest hop found at charge +1 (F moves to another place), in eV", "methods_and_checks": ["Plane-wave PAW DFT in our DFT code, in periodic amorphous cells of about 72 metal atoms that a learned potential quenched and r²SCAN relaxed. r²SCAN found the structures, and the hybrids are single points there. DD-PBE0 has 1/ε∞ of exact exchange, and HISS is a double range-separated hybrid. Each site is an O that was chosen at random, apart from its cell's others. \"HSE06, relaxed\" is no single point, but has each structure converged again in HSE06. At each charge DFT relaxed starting structures about the site. Where a first round of those gave a form of the wanted sort, with an even number of electrons, a learned potential proposed more. The lowest form of that sort was taken, which needn't be the lowest in the cell. Where hops were searched, it then settled, step by step, into any lower minimum that it reaches with its charge kept, either over less than 0.2 eV or, if that minimum is no hop away, by a way no higher than its lowest hop. The film wasn't annealed about it. At +1 it's the ion F⁻ at the chosen O's site, or within 2.5 Å of it. At −1, r²SCAN searched for a form that traps two further electrons on metals, of which one lies within 4.2 Å of that site or of the ion. Where there is none, or the level (+1/−1) lies over the conduction edge, it's a shallow donor as far as this search shows, and any such trap is at most metastable. Its starts had the ion at or beside its site, so that form and level are for an ion that has had no time to diffuse away. Parting into a neutral vacancy and a distant ion is often lower, and is estimated apart, where both were calculated. That adds the vacancy's formation energy to that of the added ion that is its cell's lowest in r²SCAN, with no interaction or barrier. Charge 0 wasn't searched, since all three traps of one electron that we tested gave it to the band in a larger cell. A hop moves the defect by over 1.5 Å, or changes which anions are bonded to each other. It keeps its charge all the way, and in r²SCAN has a barrier back of at least 0.15 eV. Ways on which the charge leaves for a band weren't aimed at, and don't count. A move of under 2.5 Å counts only if the ion both loses a metal and gains one. Changing places with an O was hardly searched. A hop may only cross the void that it's in, and leaving that can take several times as much, so the lowest doesn't show how mobile it is. Its hops were aimed at places between the film's atoms. Most leave its own site vacant, though an O may move in. Those by way of a second vacancy, which may be far lower, weren't searched. A hop's barrier is r²SCAN's highest saddle over the start, with no zero-point energy or correction for images. Where it has several, those within 0.1 eV of that one were tested too, and some lower ones, as where its prefactor is large. Its rate adds the waiting time over any of them that lengthens the wait by a quarter or more in some method. An untested one may still be the slowest. A rate is along that one way, and counts no time in any minimum but the start. A hop's end may fall further. A single hop may be undone, so these aren't the activation energies of diffusion. A hop is a site's lowest of its sort in r²SCAN, even where the defect would sooner ionise. A site has no value where none of that sort was converged, and may have none where its search suggests a lower one, so those that have one needn't be typical. Nor has it one in a method in which the hop is shallow, with a filled level at its start or a counted saddle over the conduction edge or within 0.3 eV of it. Of a site's hops that end with the same sort of bonds among anions, only the lowest counts, and none does where a lower way was left unjoined. At 14 sites of seven such defects in two compositions, r²SCAN's search was repeated with about twice the starts and paths. Two, of F and Cl in an O's place, found lower starts and hadn't ended. Of the others' 14 lowest barriers, eight stayed within 0.05 eV, and six fell, by 3 to 23%, so a lower hop is often missed. Converged again in cells four times as large, in r²SCAN at the lower cutoff, 13 barriers moved by 0.06 eV (root mean square; 4% of their mean), and one of them by about 20%. Another, which moves 26 atoms, didn't converge there. At the same structures, 94 r²SCAN barriers, none of them O₂'s, differed in VASP by 0.05 eV (root mean square; 4% of their mean), and the oxide ion's by 9%. Against the RPA at the same structures, 131 barriers of F, Cl, N₂ and the oxide ion differed by 8% in r²SCAN, 4% in HSE06, 5% in DD-PBE0 and 14% in HISS (root mean squares, over their mean of 1.3 eV). These defects' prefactors weren't tested, and nor was the harmonic approximation. We know of no measured barrier or rate that is surely this defect's, so these values are unchecked."], "members": [{"member": "cell 1, site 120 (InGaZn)", "r²SCAN": 1.17}, {"member": "cell 1, site 121 (In2Ga2)", "note": "Its own metals are Ga2.", "r²SCAN": 1.43}, {"member": "cell 2, site 113 (In3)", "r²SCAN": 2.1}, {"member": "cell 3, site 123 (InZn3)", "note": "Its own metals are Zn3. Its defect led to a lower form of the cell. It starts from a lower form than the first search's, into which it settled.", "r²SCAN": 1.68}, {"member": "cell 3, site 76 (In4)", "note": "Its defect led to a lower form of the cell.", "r²SCAN": 1.4}, {"member": "cell 4, site 127 (In3Zn)", "r²SCAN": 1.5}, {"member": "cell 4, site 80 (In3Zn)", "note": "Its own metals are In2Zn.", "r²SCAN": 1.98}, {"member": "cell 5, site 72 (In3)", "note": "Its own metals are In2Zn."}, {"member": "cell 5, site 96 (In2Ga)", "r²SCAN": 2.08}, {"member": "cell 6, site 152 (InGaZn2)", "note": "Its own metals are InGaZn.", "r²SCAN": 1.94}, {"member": "cell 6, site 86 (InGaZn)", "r²SCAN": 1.54}]}]}